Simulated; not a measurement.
{"formula": "Lu3CuO6", "space_group": "P-1", "property": "large polarons", "method": {"name": "r²SCAN, by Fröhlich's model and Feynman's solution of it, from the band masses, the Born charges and the vibrations at Γ", "program": "dft", "known_error": "In our tests on six simple semiconductors and halides, the electrons' coupling lay within 20% of the value that follows from measurements in five (listed by Devreese, arXiv:cond-mat/0004497) and was half of it in CuCl (whose measured phonon we took from memory), and holes, edges of d or f bands and compounds of Pb, Bi or Po weren't tested."}, "notes": ["Masses are in electron masses, at the polar phonons' energy from each band edge, and α is the Fröhlich coupling. The model leaves out short-range forces, which can trap a carrier whatever its α.", "Here k is in the reciprocal vectors of the cell that is given.", "The remaining notes are on the crystal's structure and ground state.", "In our tests on oxides and fluorides of Cu or Ag that is beyond divalent, the gap in r²SCAN was typically 45 to 65% narrower than HSE06's, which may itself be too wide."], "caution": "Some of these results are doubtful; see the notes after them.", "structure": {"cell": {"a": 3.459, "b": 5.314, "c": 6.786, "alpha": 90.28, "beta": 102.15, "gamma": 91.86}, "sites": [["Lu", "1a", 0, 0, 0], ["Lu", "2i", 0.3912, 0.4658, 0.7314], ["Cu", "1b", 0, 0, 0.5], ["O", "2i", 0.1253, 0.8111, 0.2967], ["O", "2i", 0.155, 0.3019, 0.3939], ["O", "2i", 0.4742, 0.7417, 0.9729]], "relaxed_in": "r²SCAN", "starting_structure": "a calculated one, made by putting other elements into a structure from the Materials Project or the Crystallography Open Database and relaxing it with the learned potential PET-OMat"}, "values": {"electron_frohlich_coupling": 2.7, "electron_polaron_binding_meV": 149, "electron_polaron_mass_m_e": 3.5, "hole_frohlich_coupling": 3.02, "hole_polaron_binding_meV": 166, "hole_polaron_mass_m_e": 4.3, "mean_longitudinal_polar_phonon_meV": 53}, "ground_state": {"method": "r²SCAN", "program": "dft", "energy_above_hull_meV_per_atom": 25, "magnetic_order": "none"}, "notes_on_the_results": {"notes": ["ε∞ is 5.92 and ε₀ is 16.3, and 1/ε∞ − 1/ε₀, as a mean over directions, is 0.109. The longitudinal polar modes that screen most lie between 28 and 80 meV.", "Electrons, at the zone-boundary point k = (0, 0.5, 0): the conductivity mass is 1.8, and α uses ⟨√m⟩² = 2.1. Summed over the polar modes, α is 2.70, and with a mean phonon of 53 meV the length √(ħ/2mω) is 5.9 Å. The polaron is bound by 149 meV, and its mass is 3.5. With the band's anisotropy, the coupling adds to the polaron's mass, to first order, as α = 3.17 would in a round band. By direction and band, the masses run from about 0.89 to 7.2 or more, so one mass stands for them only roughly. So heavy a carrier, with so short a length, may really be a small polaron, which this model doesn't describe.", "Holes, at Γ: the conductivity mass is 1.5, and α uses ⟨√m⟩² = 2.6. Summed over the polar modes, α is 3.02, and with a mean phonon of 53 meV the length √(ħ/2mω) is 5.3 Å. The polaron is bound by 166 meV, and its mass is 4.3. With the band's anisotropy, the coupling adds to the polaron's mass, to first order, as α = 4.82 would in a round band. By direction and band, the masses run from about 0.51 to 25 or more, so one mass stands for them only roughly. So heavy a carrier, with so short a length, may really be a small polaron, which this model doesn't describe. Many carriers would lie further from the edge than the band was followed, so the conductivity mass and the polaron's mass are rough. The band is no ellipsoid, and by a rough estimate its warping could change the polaron's mass by a tenth to a fifth.", "Each band within 0.12 eV of an edge is calculated out to 0.4 Å⁻¹ from it, and interpolated smoothly between the calculated directions. The conductivity mass is from the carriers' mean squared speed in those bands, by Boltzmann's weights. Their kT is set to two fifths of the phonons' energy, so that a parabolic band's current would be carried at that energy.", "For the coupling and the range of masses, a band is taken as a parabola in each direction, which understates α and the polaron's mass where it flattens further out. Where it doesn't reach the phonons' energy, the parabola is fitted where it comes nearest to that, and is rough. In the coupling, a split-off band counts by its Boltzmann factor at 300 K, or is left out if it's over 0.04 eV away and flat in some direction. A polaron's mass is the conductivity mass times the factor that Feynman's whole solution gives for the ellipsoid that best fits its band.", "With so narrow a calculated gap, ε∞ and a light band's mass can be far off, and the polarons' values with them."]}, "run_times": {"this_property": ["r²SCAN DFPT Γ-point phonons, permittivity and Born charges with their ground state (10 atoms, 192 k-points, further k-points of its own for the field's response): 57 s on 16 vCPUs (AMD EPYC).", "r²SCAN single point with band energies, 2 runs (10 atoms, 192 k-points, bands at 189 k-points): 10 to 12 s each on 16 vCPUs (AMD EPYC).", "r²SCAN single point with band energies (10 atoms, 192 k-points, bands at 190 k-points): 33 s on 4 vCPUs (Intel Xeon).", "Together these used 23 vCPU-minutes."]}}